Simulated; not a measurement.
{"formula": "PbTaSbO6", "space_group": "P-31c", "property": "effective masses", "method": {"name": "r²SCAN without spin–orbit coupling or phonons, as the bare bands' conductivity masses, averaged over each edge's carriers at 300 K", "program": "The DFT code and BoltzTraP2 26.3.1", "known_error": "In our tests against HSE06 with spin–orbit coupling, r²SCAN's mean masses were 8% off for the electrons of 12 semiconductors and 13% off for the holes of nine, which were mostly too light."}, "notes": ["A carrier's mass is the harmonic mean over directions.", "The distance to the next band is the least at one k-point, among the states within 0.1 eV of the edge.", "Spin–orbit coupling on its heavy atoms can change the masses markedly.", "The remaining notes are on the crystal's structure and ground state.", "The gap in r²SCAN is typically 20 to 30% too narrow, by our tests."], "structure": {"cell": {"a": 5.351, "c": 10.65}, "sites": [["Pb", "2b", 0, 0, 0], ["Ta", "2c", "1/3", "2/3", 0.25], ["Sb", "2d", "2/3", "1/3", 0.25], ["O", "12i", -0.0007, 0.3839, 0.147]], "relaxed_in": "r²SCAN", "starting_structure": "a calculated one from the Alexandria database"}, "values": {"electron_mass_mₑ": 0.53, "electron_masses_by_direction_mₑ": {"in the ab plane": 0.42, "along c": 1.1}, "electron_density_of_states_mass_mₑ": 0.56, "effective_density_of_conduction_states_at_300_K_per_cm3": 1.1e+19, "conduction_bottom_at": "Γ", "distance_to_the_next_conduction_band_eV": 0.27, "hole_mass_mₑ": 0.72, "hole_masses_by_direction_mₑ": {"in the ab plane": 0.89, "along c": 0.52}, "hole_density_of_states_mass_mₑ": 0.71, "effective_density_of_valence_states_at_300_K_per_cm3": 1.5e+19, "valence_top_at": "Γ", "distance_to_the_next_valence_band_eV": 1.17}, "ground_state": {"method": "r²SCAN", "program": "dft", "energy_above_hull_meV_per_atom": 51, "magnetic_order": "none"}, "run_times": {"this_property": ["r²SCAN single point with band energies (18 atoms, 48 k-points, bands at 35 k-points): 9 s on 4 vCPUs (AMD EPYC).", "r²SCAN single point with band energies, 4 runs (18 atoms, 48 k-points): from 7 s (bands at 80 k-points) to 14 s (bands at 320 k-points) on 16 vCPUs (Intel Xeon), summing to 42 s.", "BoltzTraP2, band interpolation and Boltzmann transport (18 atoms, 3 bands, 176 irreducible k-points): 3 s on 4 vCPUs (Intel Xeon).", "Together these used 12 vCPU-minutes."]}}